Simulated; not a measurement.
{"formula": "Ni5Pt", "space_group": "P-62m", "property": "magnetic ground state among collinear orders", "method": {"name": "r²SCAN", "program": "our DFT code", "known_error": "On metals of V to Ni other than oxides and halides in our tests, it told rightly whether a magnet has a net moment or is an antiferromagnet in 82 of 96, made strong magnets' net moments 14% too large on average, and gave moments to 13 of 22 that have no magnetic order. Its competing phases and elements may have used any of our builds. Put on one zero, their energies agreed within 0.13 meV per atom in nine of ten, but about one magnetic run in fifty ended in another state."}, "notes": ["The moments are spins alone, and a site's is that within a sphere whose radius is about 0.4 of its atom's shortest bond.", "A label such as Ni1 counts that element's sites, in the structure's order.", "The values with spin–orbit coupling rest on a further run, with no atom moved and the spins started along c. All the others leave it out.", "Moments that are too large can reverse the polarisation's sign, as they do in iron.", "In our tests r²SCAN made most magnetic metals' net moments too large, a few by over half. A weak moment can be several times too large, and even a large one may not be real."], "caution": "Some of these results are doubtful; see the notes after them.", "values": {"magnetic_order": "ferromagnetic", "kind_of_order_is_decided_in_this_method": true, "net_moment_μB_per_formula_unit": 4.15, "magnetisation_T": 0.7, "site_moments_μB": {"Ni1": 0.77, "Ni2": 0.86, "Pt": 0.38}, "spin_polarisation_at_fermi_level_percent": -79, "with_spin_orbit": {"sizes_of_spin_moments_μB": {"Ni": 0.82, "Pt": 0.38}, "net_spin_moment_μB_per_formula_unit": 4.16}, "without_it_on_the_same_k_points": {"sizes_of_spin_moments_μB": {"Ni": 0.84, "Pt": 0.39}, "net_spin_moment_μB_per_formula_unit": 4.24}, "list_of_orders": [{"order": "parallel spins", "energy_meV_per_magnetic_atom": 0}, {"order": "spins opposed in 1/3 of the Ni2–Ni2 pairs at 2.48 Å and 1/6 of the Ni1–Ni2 pairs at 2.53 Å", "energy_meV_per_magnetic_atom": 39}, {"order": "spins opposed in none of the Ni2–Ni2 pairs at 2.48 Å and half of the Ni1–Ni2 pairs at 2.53 Å (0.2 μB on Pt)", "energy_meV_per_magnetic_atom": 43}]}, "structure": {"cell": {"a": 4.369, "c": 4.164}, "sites": [["Ni", "2c", "1/3", "2/3", 0], ["Ni", "3g", 0.3444, 0, 0.5], ["Pt", "1a", 0, 0, 0]], "relaxed_in": "r²SCAN", "starting_structure": "a calculated one from the Alexandria database"}, "ground_state": {"method": "r²SCAN", "program": "our DFT code", "energy_above_hull_meV_per_atom": 57}, "repeats": [{"of": "relaxation and ground state", "report": ["VASP relaxed Ni₅Pt again in r²SCAN, from our DFT code's structure but with its own starting spins, with VASP's own PAW files and energies of the elements. Our DFT code's values are in brackets.", "It has space group P-62m, with a = 4.369 Å (4.369 Å), c = 4.163 Å (4.164 Å), and no atom shifted by more than 0.001 Å within the cell.", "Formation energy: −0.001 eV per atom (−0.003).", "Volume: 11.47 Å³ per atom (11.47).", "Gap: 0.00 eV (0.00).", "Net moment: 4.15 μB per formula unit (4.15).", "Largest site moment: 0.86 μB (0.86).", "Magnetism: ferromagnetic, with a net moment of 4.15 μB per formula unit (μ₀M = 0.703 T). The moments within atomic spheres, whose radii are about 0.4 of each atom's shortest bond and so grow with it, are Ni1 0.77, Ni2 0.86, Pt 0.38 μB.", "This is the lowest state found from 12 collinear starts. On the structure relaxed from parallel spins, rougher runs with fewer k-points give the states these energies in meV per Ni, by the share of pairs that are opposed: parallel, 0; 1/3 of Ni2–Ni2 at 2.48 Å, 1/6 of Ni1–Pt at 2.52 Å and 1/6 of Ni1–Ni2 at 2.53 Å, +38; none of Ni2–Ni2 at 2.48 Å, none of Ni1–Pt at 2.52 Å and half of Ni1–Ni2 at 2.53 Å (0.2 μB on Pt), +44. With each relaxed and with the full k-points, the best other state of short period (none of Ni2–Ni2 at 2.48 Å, none of Ni1–Pt at 2.52 Å and half of Ni1–Ni2 at 2.53 Å) lies 41 meV per Ni higher. An order that turns over less often, as with two layers up and two down, or unevenly, as with one spin in four, lies closer to parallel spins, at +34 meV per Ni with the full k-points, but isn't counted as the best other state. The list leaves out further states, from +70 up."], "run_times": {"this_calculation": ["VASP, r²SCAN single point, 7 runs (6 atoms): from 2.9 min (5×5×5 k-mesh, spin-polarised, light settings) to 12 min (810 k-points, spin-polarised) on 4 vCPUs, summing to 41 min.", "VASP, r²SCAN single point, 10 runs (spin-polarised): from 5.3 min (12 atoms, 256 k-points, light settings) to 2.9 h (24 atoms, 128 k-points, light settings) on 16 vCPUs, summing to 6.3 h.", "VASP, r²SCAN single point (24 atoms, 360 k-points, spin-polarised): 87 min on 32 vCPUs (AMD EPYC).", "The learned potential PET-OMat, finite-difference Hessian to precondition DFT's relaxation, 6 runs: from 7 s (6 atoms) to 13 s (24 atoms) on 4 vCPUs, summing to 55 s.", "VASP, r²SCAN relaxation, 5 runs (spin-polarised): from 3.5 min (6 atoms, 7×7×7 k-mesh, 2 steps) to 37 min (12 atoms, 196 k-points, 3 steps) on 16 vCPUs (AMD EPYC), summing to 1.8 h.", "VASP, r²SCAN relaxation, 2 runs (24 atoms, spin-polarised): 2.2 h (72 k-points, 3 steps) and 2.3 h (360 k-points, 2 steps) on 32 vCPUs (AMD EPYC).", "VASP, r²SCAN single point with band energies (6 atoms, 1,440 k-points, bands at 147 k-points, spin-polarised): 10 min on 16 vCPUs (AMD EPYC).", "Together these used 325 vCPU-hours."]}}], "notes_on_the_results": {"notes": ["By their coarse meshes of k-points, the list's energies can be several meV off.", "The polarisation is averaged over about 0.1 eV, and is negative since it favours the minority spin.", "Another structure of this formula, one from Alexandria in space group Cmmm, lies 49 meV per atom below the crystal.", "This is the lowest state found from 12 collinear starts. The list's distances and energies, per Ni, are from rougher runs with fewer k-points, on the structure relaxed from parallel spins. With the two compared states relaxed and with the full k-points, the best other state of short period (spins opposed in none of the Ni2–Ni2 pairs at 2.48 Å and half of Ni1–Ni2 at 2.53 Å) lies 41 meV per Ni higher. An order that turns over less often, as with two layers up and two down, or unevenly, as with one spin in four, lies closer to parallel spins, at +34 meV per Ni with the full k-points, but isn't counted as the best other state. The list leaves out further states, from +71 up."]}}